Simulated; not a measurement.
{"pair": "Ne–Os", "atomic_numbers": [10, 76], "series": ["Short-range repulsion between Ne and another atom", "Short-range repulsion between Os and another atom"], "about": "The energy of two neutral atoms as they're pushed together, over that of the separate atoms in the same method. It sets how an ion scatters and slows in plasma etching, sputtering and implantation. Each value is that of the lowest electronic state found with the nuclei at rest. A real collision can be too fast to stay in that state, and can eject electrons, and in a solid the neighbours change the last few eV.", "method": "All-electron calculations in PySCF, spin-unrestricted, with scalar relativity (spin-free X2C), Gaussian nuclei, density fitting and no spin–orbit coupling. The basis is Dyall's uncontracted all-electron triple-zeta one, to which we added even-tempered diffuse functions, and d and f functions in its gaps. It has no counterpoise correction. Of the functionals, r²SCAN is the main one, and only ωB97M-V has a term for dispersion.", "search": "At each distance r²SCAN searched the spins and the numbers of filled σ, π, δ and φ orbitals, in the like double-zeta basis, with real orbitals and the symmetry C2v. It moved one electron at a time, tried the neighbouring distances' configurations and orbitals, and tried opposite spins on the two atoms. The other methods ranked up to twelve of its configurations within 2 eV of its lowest, in that basis. Its own lowest few and each of theirs were then run in the triple-zeta basis, where each method gives its lowest. They all start from r²SCAN's orbitals, so they can miss a state that it puts higher or lacks, as where Hartree–Fock would part the two spins further, or slide into another of the same symmetry. No solution's stability was tested, so one may be a saddle point, and too high. For each free atom, up to eight within 2 eV were run in every method. A d-block atom was also run from every high-spin filling of its s and d orbitals, and of their hybrids. Under about 100 eV, Hartree–Fock then made a like search of its own for the pair, and gives the lower of its two results. MP2 and CCSD(T) weren't run on that search's states.", "correlated_methods": "CCSD(T) is unrestricted MP2 in the triple-zeta basis, plus the difference between CCSD(T) and MP2 in the double-zeta one, without its highest empty orbitals. For the pair it's the lowest over the configurations that are lowest in r²SCAN, ωB97M-V or MP2. A run with an amplitude over 0.6 has broken down, and isn't counted, for the pair or for an atom. CCSD(T) also needs the same Hartree–Fock determinant in both bases. So under 100 eV it isn't given where a jump in the difference between their MP2 correlation energies suggests otherwise, as at about 0.2% of points. MP2 and CCSD(T) correlate the outer 36 of the 86 electrons, and are given only at distances where a gap still lies between those and the rest. In MP2 tests of four heavy pairs that freeze shallow shells, that raised the repulsion by up to 4% at 20 to 110 eV, and by up to 16% at a few eV.", "formulas": "ZBL, Kr–C and Molière aren't calculations of this pair. They're the general screened Coulomb formulas that simulators of sputtering and implantation use, with the last two on Firsov's screening length, as in SDTrimSP's manual (Mutzke et al., report IPP 2019-02).", "numerical_checks": "A sample of 89 pairs was searched again, about twice as widely. Atoms with open d shells are the hardest to search, and there is one such atom in 39 of those pairs, and two in 14. Of the sample's 1845 distances, the second search was over 0.05 eV lower at 5 (at worst by 0.08 eV, for Mg–La at 2.2 Å, or 4% of its energy of 2.11 eV), and the first at 4 (at worst by 0.12 eV, for Br–Zr at 2 Å, or 7.1% of its energy of -1.67 eV). At 24 test geometries of 12 pairs, a much finer grid, exact integrals on the same density, and dropping fewer nearly dependent functions each moved r²SCAN's repulsion by at most 0.004 eV, and at most 0.7%.", "lab_check": "This sort of pair hasn't been checked against measurements, which we have only for pairs of noble gases. Pairs of noble gases missed our check against 26 curves of 14 pairs, which were fitted to the scattering of fast beams between 1954 and 1974, and mostly come from one review (Leonas, Sov. Phys. Usp. 15, 266 (1973)). At the middles of those curves, from 0.4 to 78 eV, r²SCAN's closest approach is off by a mean 5.4% (the mark was 5%, the signed mean is +3.7% and the worst 13%), CCSD(T)'s by 5.4% and the ZBL formula's by 9.7%. In its changes between pairs, of a mean 0.61 Å, r²SCAN is off by 21% (the mark was a third), with the right sign in 219 of the 222 over 0.1 Å.", "doubts": ["All the methods lack spin–orbit coupling, which is strong in Os. In rough tests of six pairs with W, Pt, Pb or Bi (smeared r²SCAN without spin, in the double-zeta basis), it raised the repulsion by 8 to 48% at 2 to 5 eV, and moved it by up to 5% near 35 eV, and by at most 0.6% over 200 eV. So the last few eV are probably too low, and the free atom's spin needn't be the real one's."], "free_atoms_in_r²SCAN": {"Ne": {"spin": 0, "highest_filled_level_eV": -13.97}, "Os": {"spin": 4, "highest_filled_level_eV": -5.02}}, "energies_eV": [{"distance_Å": 0.25, "r²SCAN": 7265.9, "LDA": 7254.8, "PBE0": 7264.4, "ωB97M-V": 7267.0, "Hartree–Fock": 7267.9, "MP2": 7265.7, "CCSD(T)": 7266.6, "ZBL": 7964.4, "Kr–C": 7468.2, "Molière": 7516.0}, {"distance_Å": 0.3, "r²SCAN": 4652.6, "LDA": 4644.1, "PBE0": 4651.3, "ωB97M-V": 4653.4, "Hartree–Fock": 4653.4, "MP2": 4649.9, "CCSD(T)": 4651.3, "ZBL": 5165.8, "Kr–C": 4845.9, "Molière": 5063.4}, {"distance_Å": 0.35, "r²SCAN": 3098.0, "LDA": 3090.9, "PBE0": 3097.0, "ωB97M-V": 3098.6, "Hartree–Fock": 3098.4, "ZBL": 3497.2, "Kr–C": 3275.5, "Molière": 3568.8}, {"distance_Å": 0.4, "r²SCAN": 2148.7, "LDA": 2142.2, "PBE0": 2147.9, "ωB97M-V": 2149.3, "Hartree–Fock": 2149.8, "ZBL": 2448.1, "Kr–C": 2284.5, "Molière": 2596.1}, {"distance_Å": 0.45, "r²SCAN": 1535.8, "LDA": 1529.7, "PBE0": 1535.1, "ωB97M-V": 1536.5, "Hartree–Fock": 1537.4, "ZBL": 1760.5, "Kr–C": 1633.9, "Molière": 1931.9}, {"distance_Å": 0.5, "r²SCAN": 1116.7, "LDA": 1111.2, "PBE0": 1116.0, "ωB97M-V": 1117.3, "Hartree–Fock": 1118.6, "ZBL": 1294.2, "Kr–C": 1193.3, "Molière": 1461.8}, {"distance_Å": 0.6, "r²SCAN": 605.3, "LDA": 601.2, "PBE0": 604.9, "ωB97M-V": 605.9, "Hartree–Fock": 606.5, "MP2": 603.4, "CCSD(T)": 604.2, "ZBL": 736.6, "Kr–C": 669.4, "Molière": 867.0}, {"distance_Å": 0.7, "r²SCAN": 343.2, "LDA": 339.8, "PBE0": 342.8, "ωB97M-V": 343.5, "Hartree–Fock": 344.0, "MP2": 341.8, "CCSD(T)": 342.3, "ZBL": 441.8, "Kr–C": 395.7, "Molière": 531.2}, {"distance_Å": 0.8, "r²SCAN": 205.5, "LDA": 202.3, "PBE0": 205.1, "ωB97M-V": 205.6, "Hartree–Fock": 206.7, "MP2": 204.5, "CCSD(T)": 204.9, "ZBL": 275.4, "Kr–C": 243.2, "Molière": 332.7}, {"distance_Å": 0.9, "r²SCAN": 128.3, "LDA": 125.2, "PBE0": 128.0, "ωB97M-V": 128.5, "Hartree–Fock": 130.9, "MP2": 127.7, "CCSD(T)": 128.2, "ZBL": 176.9, "Kr–C": 153.9, "Molière": 211.8}, {"distance_Å": 1.0, "r²SCAN": 81.18, "LDA": 78.49, "PBE0": 81.13, "ωB97M-V": 81.65, "Hartree–Fock": 84.42, "MP2": 80.85, "CCSD(T)": 81.49, "ZBL": 116.5, "Kr–C": 99.54, "Molière": 136.6}, {"distance_Å": 1.1, "r²SCAN": 51.36, "LDA": 49.05, "PBE0": 51.4, "ωB97M-V": 51.92, "Hartree–Fock": 54.54, "MP2": 51.2, "CCSD(T)": 51.79, "ZBL": 78.28, "Kr–C": 65.48, "Molière": 88.95}, {"distance_Å": 1.2, "r²SCAN": 32.49, "LDA": 30.52, "PBE0": 32.57, "ωB97M-V": 33.04, "Hartree–Fock": 35.43, "MP2": 32.47, "CCSD(T)": 32.94, "ZBL": 53.61, "Kr–C": 43.64, "Molière": 58.42}, {"distance_Å": 1.3, "r²SCAN": 20.71, "LDA": 19.03, "PBE0": 20.82, "ωB97M-V": 21.21, "Hartree–Fock": 23.35, "MP2": 20.79, "CCSD(T)": 21.13, "ZBL": 37.33, "Kr–C": 29.38, "Molière": 38.64}, {"distance_Å": 1.4, "r²SCAN": 13.46, "LDA": 12.06, "PBE0": 13.6, "ωB97M-V": 13.92, "Hartree–Fock": 15.84, "MP2": 13.62, "CCSD(T)": 13.85, "ZBL": 26.39, "Kr–C": 19.94, "Molière": 25.71}, {"distance_Å": 1.5, "r²SCAN": 8.849, "LDA": 7.719, "PBE0": 9.004, "ωB97M-V": 9.191, "Hartree–Fock": 10.52, "MP2": 9.177, "CCSD(T)": 9.246, "ZBL": 18.92, "Kr–C": 13.62, "Molière": 17.19}, {"distance_Å": 1.6, "r²SCAN": 5.944, "LDA": 4.947, "PBE0": 6.125, "ωB97M-V": 6.203, "Hartree–Fock": 7.062, "MP2": 6.384, "CCSD(T)": 6.356, "ZBL": 13.74, "Kr–C": 9.357, "Molière": 11.55}, {"distance_Å": 1.8, "r²SCAN": 2.624, "LDA": 2.197, "PBE0": 2.861, "ωB97M-V": 3.032, "Hartree–Fock": 3.397, "MP2": 2.944, "CCSD(T)": 2.973, "ZBL": 7.503, "Kr–C": 4.473, "Molière": 5.269}, {"distance_Å": 2.0, "r²SCAN": 1.17, "LDA": 1.023, "PBE0": 1.386, "ωB97M-V": 1.536, "Hartree–Fock": 1.813, "MP2": 1.489, "CCSD(T)": 1.499, "ZBL": 4.26, "Kr–C": 2.168, "Molière": 2.434}, {"distance_Å": 2.2, "r²SCAN": 0.537, "LDA": 0.446, "PBE0": 0.722, "ωB97M-V": 0.837, "Hartree–Fock": 1.058, "MP2": 0.813, "CCSD(T)": 0.819, "ZBL": 2.497, "Kr–C": 1.062, "Molière": 1.136}, {"distance_Å": 2.4, "r²SCAN": 0.248, "LDA": 0.179, "PBE0": 0.398, "ωB97M-V": 0.456, "Hartree–Fock": 0.647, "MP2": 0.458, "CCSD(T)": 0.465, "ZBL": 1.5, "Kr–C": 0.525, "Molière": 0.535}, {"distance_Å": 2.6, "r²SCAN": 0.11, "LDA": 0.054, "PBE0": 0.225, "ωB97M-V": 0.244, "Hartree–Fock": 0.402, "MP2": 0.255, "CCSD(T)": 0.261, "ZBL": 0.919, "Kr–C": 0.261, "Molière": 0.253}, {"distance_Å": 2.8, "r²SCAN": 0.043, "LDA": -0.004, "PBE0": 0.126, "ωB97M-V": 0.124, "Hartree–Fock": 0.25, "MP2": 0.136, "CCSD(T)": 0.141, "ZBL": 0.572, "Kr–C": 0.131, "Molière": 0.121}, {"distance_Å": 3.0, "r²SCAN": 0.01, "LDA": -0.029, "PBE0": 0.067, "ωB97M-V": 0.057, "Hartree–Fock": 0.154, "MP2": 0.067, "CCSD(T)": 0.07, "ZBL": 0.36, "Kr–C": 0.066, "Molière": 0.058}], "closest_approach": {"about": "The turning point of a head-on collision with that energy in the centre-of-mass frame, by interpolating each method's energies.", "values": [{"energy_eV": 1, "distance_Å": {"r²SCAN": 2.04, "LDA": 2.006, "PBE0": 2.098, "ωB97M-V": 2.141, "Hartree–Fock": 2.222, "MP2": 2.13, "CCSD(T)": 2.132, "ZBL": 2.565, "Kr–C": 2.217, "Molière": 2.234}, "formulas'_errors_in_%_of_r²SCAN's_distance": {"ZBL": 25.8, "Kr–C": 8.7, "Molière": 9.5}, "of_the_methods_but_Hartree–Fock": {"spread_in_%_of_r²SCAN's_distance": 6.6, "against_ZBL": "all stop the atoms closer together"}}, {"energy_eV": 3, "distance_Å": {"r²SCAN": 1.767, "LDA": 1.721, "PBE0": 1.787, "ωB97M-V": 1.803, "Hartree–Fock": 1.837, "MP2": 1.795, "CCSD(T)": 1.798, "ZBL": 2.13, "Kr–C": 1.91, "Molière": 1.946}, "formulas'_errors_in_%_of_r²SCAN's_distance": {"ZBL": 20.5, "Kr–C": 8.1, "Molière": 10.1}, "of_the_methods_but_Hartree–Fock": {"spread_in_%_of_r²SCAN's_distance": 4.6, "against_ZBL": "all stop the atoms closer together"}}, {"energy_eV": 10, "distance_Å": {"r²SCAN": 1.47, "LDA": 1.442, "PBE0": 1.474, "ωB97M-V": 1.479, "Hartree–Fock": 1.513, "MP2": 1.478, "CCSD(T)": 1.48, "ZBL": 1.703, "Kr–C": 1.582, "Molière": 1.636}, "formulas'_errors_in_%_of_r²SCAN's_distance": {"ZBL": 15.8, "Kr–C": 7.6, "Molière": 11.3}, "of_the_methods_but_Hartree–Fock": {"spread_in_%_of_r²SCAN's_distance": 2.6, "against_ZBL": "all stop the atoms closer together"}}, {"energy_eV": 30, "distance_Å": {"r²SCAN": 1.218, "LDA": 1.204, "PBE0": 1.218, "ωB97M-V": 1.222, "Hartree–Fock": 1.239, "MP2": 1.218, "CCSD(T)": 1.221, "ZBL": 1.363, "Kr–C": 1.295, "Molière": 1.362}, "formulas'_errors_in_%_of_r²SCAN's_distance": {"ZBL": 11.9, "Kr–C": 6.3, "Molière": 11.9}, "of_the_methods_but_Hartree–Fock": {"spread_in_%_of_r²SCAN's_distance": 1.5, "against_ZBL": "all stop the atoms closer together"}}, {"energy_eV": 100, "distance_Å": {"r²SCAN": 0.954, "LDA": 0.948, "PBE0": 0.954, "ωB97M-V": 0.955, "Hartree–Fock": 0.961, "MP2": 0.953, "CCSD(T)": 0.955, "ZBL": 1.038, "Kr–C": 0.999, "Molière": 1.072}, "formulas'_errors_in_%_of_r²SCAN's_distance": {"ZBL": 8.8, "Kr–C": 4.7, "Molière": 12.4}, "of_the_methods_but_Hartree–Fock": {"spread_in_%_of_r²SCAN's_distance": 0.7, "against_ZBL": "all stop the atoms closer together"}}, {"energy_eV": 300, "distance_Å": {"r²SCAN": 0.725, "LDA": 0.723, "PBE0": 0.725, "ωB97M-V": 0.725, "Hartree–Fock": 0.726, "MP2": 0.725, "CCSD(T)": 0.725, "ZBL": 0.781, "Kr–C": 0.756, "Molière": 0.823}, "formulas'_errors_in_%_of_r²SCAN's_distance": {"ZBL": 7.7, "Kr–C": 4.2, "Molière": 13.4}, "of_the_methods_but_Hartree–Fock": {"spread_in_%_of_r²SCAN's_distance": 0.3, "against_ZBL": "all stop the atoms closer together"}}, {"energy_eV": 1000, "distance_Å": {"r²SCAN": 0.517, "LDA": 0.517, "PBE0": 0.517, "ωB97M-V": 0.518, "Hartree–Fock": 0.518, "ZBL": 0.544, "Kr–C": 0.529, "Molière": 0.572}, "formulas'_errors_in_%_of_r²SCAN's_distance": {"ZBL": 5.2, "Kr–C": 2.3, "Molière": 10.5}, "of_the_methods_but_Hartree–Fock": {"spread_in_%_of_r²SCAN's_distance": 0.2, "against_ZBL": "all stop the atoms closer together"}}, {"energy_eV": 3000, "distance_Å": {"r²SCAN": 0.3542, "LDA": 0.3539, "PBE0": 0.3542, "ωB97M-V": 0.3542, "Hartree–Fock": 0.3542, "ZBL": 0.371, "Kr–C": 0.3618, "Molière": 0.3768}, "formulas'_errors_in_%_of_r²SCAN's_distance": {"ZBL": 4.7, "Kr–C": 2.2, "Molière": 6.4}, "of_the_methods_but_Hartree–Fock": {"spread_in_%_of_r²SCAN's_distance": 0.1, "against_ZBL": "all stop the atoms closer together"}}]}, "momentum_transfer_cross_section": {"about": "The classical scattering integral of 1 − cos θ over the impact area, at that energy in the centre-of-mass frame, by our own quadrature. A calculated curve counts only where it's positive, so the pair's attraction is left out. The nuclear stopping is the energy that the moving atom loses to one at rest, integrated over the impact area, and so is that area times half its loss in a head-on collision. It's for the elements' mean masses, and leaves out electronic stopping.", "values": [{"energy_eV": 100, "area_Å²": {"r²SCAN": 3.34, "LDA": 3.28, "PBE0": 3.33, "ωB97M-V": 3.34, "Hartree–Fock": 3.4, "MP2": 3.32, "CCSD(T)": 3.34, "ZBL": 4.0, "Kr–C": 3.69, "Molière": 4.19}, "formulas'_errors_in_%_of_r²SCAN's_area": {"ZBL": 19.9, "Kr–C": 10.6, "Molière": 25.7}, "nuclear_stopping": {"Ne on Os": {"energy_in_the_laboratory_eV": 111, "eV_Å²": {"r²SCAN": 64.0, "ZBL": 76.7}}, "Os on Ne": {"energy_in_the_laboratory_eV": 1043, "eV_Å²": {"r²SCAN": 603.0, "ZBL": 723.0}}}}, {"energy_eV": 300, "area_Å²": {"r²SCAN": 2.0, "LDA": 1.99, "PBE0": 2.0, "ωB97M-V": 2.0, "Hartree–Fock": 2.01, "MP2": 2.0, "CCSD(T)": 2.0, "ZBL": 2.34, "Kr–C": 2.18, "Molière": 2.57}, "formulas'_errors_in_%_of_r²SCAN's_area": {"ZBL": 16.6, "Kr–C": 9.0, "Molière": 28.0}, "nuclear_stopping": {"Ne on Os": {"energy_in_the_laboratory_eV": 332, "eV_Å²": {"r²SCAN": 115.0, "ZBL": 134.0}}, "Os on Ne": {"energy_in_the_laboratory_eV": 3128, "eV_Å²": {"r²SCAN": 1090.0, "ZBL": 1270.0}}}}, {"energy_eV": 1000, "area_Å²": {"r²SCAN": 1.05, "LDA": 1.05, "PBE0": 1.05, "ωB97M-V": 1.05, "Hartree–Fock": 1.05, "ZBL": 1.19, "Kr–C": 1.12, "Molière": 1.32}, "formulas'_errors_in_%_of_r²SCAN's_area": {"ZBL": 12.7, "Kr–C": 6.3, "Molière": 25.7}, "nuclear_stopping": {"Ne on Os": {"energy_in_the_laboratory_eV": 1106, "eV_Å²": {"r²SCAN": 202.0, "ZBL": 227.0}}, "Os on Ne": {"energy_in_the_laboratory_eV": 10427, "eV_Å²": {"r²SCAN": 1900.0, "ZBL": 2140.0}}}}, {"energy_eV": 3000, "area_Å²": {"r²SCAN": 0.526, "LDA": 0.525, "PBE0": 0.526, "ωB97M-V": 0.526, "Hartree–Fock": 0.526, "ZBL": 0.578, "Kr–C": 0.549, "Molière": 0.621}, "formulas'_errors_in_%_of_r²SCAN's_area": {"ZBL": 9.9, "Kr–C": 4.4, "Molière": 18.0}, "nuclear_stopping": {"Ne on Os": {"energy_in_the_laboratory_eV": 3318, "eV_Å²": {"r²SCAN": 303.0, "ZBL": 332.0}}, "Os on Ne": {"energy_in_the_laboratory_eV": 31280, "eV_Å²": {"r²SCAN": 2850.0, "ZBL": 3130.0}}}}]}, "electronic_states": {"about": "In r²SCAN. The screening is the energy as a share of the bare nuclei's repulsion. The spin is the excess of electrons with one spin over those with the other, or 2S. Where S² is well over S(S + 1), the determinant mixes several spin states, and its spin needn't be the true ground state's. Other methods' spins are given where their lowest configuration's differs. A dipole is positive if the second atom's end is. The next configuration's energy is over the lowest's, and is given only where one that was run lies within 1 eV. It has to differ in its numbers of σ, π, δ or φ electrons, or of doubly filled orbitals.", "values": [{"distance_Å": 0.25, "screening": 0.166, "electrons": "30 σ, 36 π, 16 δ, 4 φ", "spin": 0, "S²": 0.0, "highest_filled_level_eV": -5.92, "dipole_D": 0.79, "starts_tried": 7}, {"distance_Å": 0.3, "screening": 0.128, "electrons": "32 σ, 34 π, 16 δ, 4 φ", "spin": 2, "S²": 2.01, "highest_filled_level_eV": -5.31, "dipole_D": 0.36, "next_configuration_eV": 0.46, "starts_tried": 11}, {"distance_Å": 0.35, "screening": 0.0991, "electrons": "32 σ, 34 π, 16 δ, 4 φ", "spin": 2, "S²": 2.01, "highest_filled_level_eV": -5.3, "dipole_D": -0.35, "next_configuration_eV": 0.51, "starts_tried": 11}, {"distance_Å": 0.4, "screening": 0.0785, "electrons": "32 σ, 34 π, 16 δ, 4 φ", "spin": 2, "S²": 2.01, "highest_filled_level_eV": -5.11, "dipole_D": -0.99, "next_configuration_eV": 0.27, "starts_tried": 11}, {"distance_Å": 0.45, "screening": 0.0631, "electrons": "32 σ, 34 π, 16 δ, 4 φ", "spin": 2, "S²": 2.02, "highest_filled_level_eV": -4.9, "dipole_D": -2.18, "next_configuration_eV": 0.15, "starts_tried": 13}, {"distance_Å": 0.5, "screening": 0.051, "electrons": "32 σ, 34 π, 16 δ, 4 φ", "spin": 2, "S²": 2.02, "highest_filled_level_eV": -4.52, "dipole_D": -4.14, "next_configuration_eV": 0.24, "starts_tried": 16}, {"distance_Å": 0.6, "screening": 0.0332, "electrons": "32 σ, 34 π, 16 δ, 4 φ", "spin": 2, "S²": 2.09, "highest_filled_level_eV": -5.36, "dipole_D": -1.39, "starts_tried": 14}, {"distance_Å": 0.7, "screening": 0.022, "electrons": "32 σ, 34 π, 16 δ, 4 φ", "spin": 2, "S²": 2.05, "highest_filled_level_eV": -4.83, "dipole_D": -1.13, "starts_tried": 13}, {"distance_Å": 0.8, "screening": 0.015, "electrons": "32 σ, 34 π, 16 δ, 4 φ", "spin": 2, "S²": 2.02, "highest_filled_level_eV": -4.43, "dipole_D": -1.74, "next_configuration_eV": 0.91, "starts_tried": 13}, {"distance_Å": 0.9, "screening": 0.0105, "electrons": "32 σ, 34 π, 16 δ, 4 φ", "spin": 2, "S²": 2.01, "highest_filled_level_eV": -3.83, "dipole_D": -3.46, "next_configuration_eV": 0.84, "starts_tried": 12}, {"distance_Å": 1.0, "screening": 0.00742, "electrons": "32 σ, 34 π, 16 δ, 4 φ", "spin": 2, "S²": 2.03, "highest_filled_level_eV": -3.41, "dipole_D": -4.31, "starts_tried": 11}, {"distance_Å": 1.1, "screening": 0.00516, "electrons": "32 σ, 34 π, 16 δ, 4 φ", "spin": 2, "S²": 2.03, "highest_filled_level_eV": -3.78, "dipole_D": -3.82, "starts_tried": 16}, {"distance_Å": 1.2, "screening": 0.00356, "electrons": "32 σ, 34 π, 16 δ, 4 φ", "spin": 2, "S²": 2.03, "highest_filled_level_eV": -4.3, "dipole_D": -3.16, "starts_tried": 17}, {"distance_Å": 1.3, "screening": 0.00246, "electrons": "32 σ, 34 π, 16 δ, 4 φ", "spin": 2, "S²": 2.03, "highest_filled_level_eV": -4.0, "dipole_D": -2.65, "next_configuration_eV": 0.81, "starts_tried": 19}, {"distance_Å": 1.4, "screening": 0.00172, "electrons": "32 σ, 34 π, 16 δ, 4 φ", "spin": 2, "S²": 2.04, "highest_filled_level_eV": -3.84, "dipole_D": -2.29, "next_configuration_eV": 0.19, "starts_tried": 20}, {"distance_Å": 1.5, "screening": 0.00121, "electrons": "32 σ, 35 π, 15 δ, 4 φ", "spin": 2, "S²": 2.01, "highest_filled_level_eV": -3.93, "dipole_D": -2.23, "spin_in_other_methods": {"Hartree–Fock": 4}, "next_configuration_eV": 0.23, "starts_tried": 20}, {"distance_Å": 1.6, "screening": 0.000869, "electrons": "32 σ, 35 π, 15 δ, 4 φ", "spin": 2, "S²": 2.1, "highest_filled_level_eV": -4.23, "dipole_D": -2.06, "spin_in_other_methods": {"Hartree–Fock": 4, "MP2": 4}, "next_configuration_eV": 0.16, "starts_tried": 20}, {"distance_Å": 1.8, "screening": 0.000432, "electrons": "33 σ, 34 π, 15 δ, 4 φ", "spin": 4, "S²": 6.02, "highest_filled_level_eV": -4.71, "dipole_D": -2.87, "spin_in_other_methods": {"LDA": 2}, "next_configuration_eV": 0.47, "starts_tried": 22}, {"distance_Å": 2.0, "screening": 0.000214, "electrons": "33 σ, 34 π, 15 δ, 4 φ", "spin": 4, "S²": 6.01, "highest_filled_level_eV": -4.64, "dipole_D": -2.13, "next_configuration_eV": 0.32, "starts_tried": 24}, {"distance_Å": 2.2, "screening": 0.000108, "electrons": "33 σ, 34 π, 15 δ, 4 φ", "spin": 4, "S²": 6.01, "highest_filled_level_eV": -4.67, "dipole_D": -1.56, "next_configuration_eV": 0.26, "starts_tried": 25}, {"distance_Å": 2.4, "screening": 5.43e-05, "electrons": "33 σ, 34 π, 15 δ, 4 φ", "spin": 4, "S²": 6.02, "highest_filled_level_eV": -4.74, "dipole_D": -1.12, "next_configuration_eV": 0.22, "starts_tried": 22}, {"distance_Å": 2.6, "screening": 2.61e-05, "electrons": "33 σ, 34 π, 15 δ, 4 φ", "spin": 4, "S²": 6.02, "highest_filled_level_eV": -4.81, "dipole_D": -0.78, "next_configuration_eV": 0.16, "starts_tried": 23}, {"distance_Å": 2.8, "screening": 1.09e-05, "electrons": "33 σ, 34 π, 15 δ, 4 φ", "spin": 4, "S²": 6.02, "highest_filled_level_eV": -4.88, "dipole_D": -0.53, "next_configuration_eV": 0.09, "starts_tried": 23}, {"distance_Å": 3.0, "screening": 2.79e-06, "electrons": "33 σ, 34 π, 15 δ, 4 φ", "spin": 4, "S²": 6.02, "highest_filled_level_eV": -4.93, "dipole_D": -0.35, "next_configuration_eV": 0.05, "starts_tried": 24}]}, "convergence_with_the_basis": [{"distance_Å": 0.35, "r²SCAN_eV": {"double_zeta": 3126.2, "triple_zeta": 3098.0, "quadruple_zeta": 3094.8}, "triple_over_quadruple_in_%": 0.1}, {"distance_Å": 0.7, "r²SCAN_eV": {"double_zeta": 349.6, "triple_zeta": 343.2, "quadruple_zeta": 342.2}, "triple_over_quadruple_in_%": 0.3}, {"distance_Å": 1.2, "r²SCAN_eV": {"double_zeta": 33.14, "triple_zeta": 32.49, "quadruple_zeta": 32.34}, "triple_over_quadruple_in_%": 0.5}, {"distance_Å": 1.8, "r²SCAN_eV": {"double_zeta": 2.677, "triple_zeta": 2.624, "quadruple_zeta": 2.616}, "triple_over_quadruple_in_%": 0.3}], "against_VASP": {"about": "How close VASP's PAW files can come. These are other runs than those above: r²SCAN without spin and with Fermi smearing of 0.3 eV, for the pair and its atoms, so that both codes treat spin and occupations alike. The values are free energies. VASP had its PBE-made files, a cubic box of 11 Å and the stated cutoff. Its error is against PySCF with all electrons, and includes those of its frozen cores, its overlapping spheres, its cutoff and its box, and that of PySCF's basis. The box's reached 3.5% in tests with Cs, at 3 eV. VASP's error is given as a percentage only where the all-electron repulsion is over 3 eV. A null is a run that didn't converge or finish, as VASP's may not where its spheres overlap far.", "values": [{"distance_Å": 0.9, "all_electrons_eV": 126.5, "VASP_eV": {"Ne and Os at 400 eV": 116.6, "Ne and Os_pv at 400 eV": 165.7, "Ne_GW and Os_sv_GW at 900 eV": 154.6}, "error_in_%": {"Ne and Os at 400 eV": -7.8, "Ne and Os_pv at 400 eV": 31.0, "Ne_GW and Os_sv_GW at 900 eV": 22.2}}, {"distance_Å": 1.0, "all_electrons_eV": 79.75, "VASP_eV": {"Ne and Os at 400 eV": 75.47, "Ne and Os_pv at 400 eV": 102.8, "Ne_GW and Os_sv_GW at 900 eV": 93.82}, "error_in_%": {"Ne and Os at 400 eV": -5.4, "Ne and Os_pv at 400 eV": 28.9, "Ne_GW and Os_sv_GW at 900 eV": 17.7}}, {"distance_Å": 1.1, "all_electrons_eV": 50.14, "VASP_eV": {"Ne and Os at 400 eV": 48.92, "Ne and Os_pv at 400 eV": 62.56, "Ne_GW and Os_sv_GW at 900 eV": 56.24}, "error_in_%": {"Ne and Os at 400 eV": -2.4, "Ne and Os_pv at 400 eV": 24.8, "Ne_GW and Os_sv_GW at 900 eV": 12.2}}, {"distance_Å": 1.2, "all_electrons_eV": 31.35, "VASP_eV": {"Ne and Os at 400 eV": 31.37, "Ne and Os_pv at 400 eV": 37.49, "Ne_GW and Os_sv_GW at 900 eV": 33.57}, "error_in_%": {"Ne and Os at 400 eV": 0.1, "Ne and Os_pv at 400 eV": 19.6, "Ne_GW and Os_sv_GW at 900 eV": 7.1}}, {"distance_Å": 1.3, "all_electrons_eV": 19.5, "VASP_eV": {"Ne and Os at 400 eV": 19.78, "Ne and Os_pv at 400 eV": 22.32, "Ne_GW and Os_sv_GW at 900 eV": 20.26}, "error_in_%": {"Ne and Os at 400 eV": 1.4, "Ne and Os_pv at 400 eV": 14.5, "Ne_GW and Os_sv_GW at 900 eV": 3.9}}, {"distance_Å": 1.4, "all_electrons_eV": 12.02, "VASP_eV": {"Ne and Os at 400 eV": 12.25, "Ne and Os_pv at 400 eV": 13.24, "Ne_GW and Os_sv_GW at 900 eV": 12.36}, "error_in_%": {"Ne and Os at 400 eV": 1.9, "Ne and Os_pv at 400 eV": 10.2, "Ne_GW and Os_sv_GW at 900 eV": 2.8}}, {"distance_Å": 1.5, "all_electrons_eV": 7.329, "VASP_eV": {"Ne and Os at 400 eV": 7.507, "Ne and Os_pv at 400 eV": 7.862, "Ne_GW and Os_sv_GW at 900 eV": 7.546}, "error_in_%": {"Ne and Os at 400 eV": 2.4, "Ne and Os_pv at 400 eV": 7.3, "Ne_GW and Os_sv_GW at 900 eV": 3.0}}, {"distance_Å": 1.6, "all_electrons_eV": 4.441, "VASP_eV": {"Ne and Os at 400 eV": 4.588, "Ne and Os_pv at 400 eV": 4.712, "Ne_GW and Os_sv_GW at 900 eV": 4.578}, "error_in_%": {"Ne and Os at 400 eV": 3.3, "Ne and Os_pv at 400 eV": 6.1, "Ne_GW and Os_sv_GW at 900 eV": 3.1}}, {"distance_Å": 1.8, "all_electrons_eV": 1.688, "VASP_eV": {"Ne and Os at 400 eV": 1.782, "Ne and Os_pv at 400 eV": 1.82, "Ne_GW and Os_sv_GW at 900 eV": 1.718}}, {"distance_Å": 2.0, "all_electrons_eV": 0.772, "VASP_eV": {"Ne and Os at 400 eV": 0.81, "Ne and Os_pv at 400 eV": 0.838, "Ne_GW and Os_sv_GW at 900 eV": 0.772}}]}, "run_times": ["a free atom's levels in PySCF, in r²SCAN and then Hartree–Fock, to choose its frozen core, 2 runs (1 atoms): 2 to 20 s each on 16 vCPUs (AMD EPYC).", "all-electron runs of a free atom in PySCF: a search of its configurations in r²SCAN, and then LDA, PBE0, ωB97M-V, Hartree–Fock, MP2 and CCSD(T), 2 runs (1 atoms): 15 to 362 s each on 16 vCPUs (AMD EPYC).", "all-electron runs of the pair at each distance in PySCF: a search of its configurations in r²SCAN, and then LDA, PBE0, ωB97M-V, Hartree–Fock, MP2 and CCSD(T) (2 atoms): 5,233 s on 32 vCPUs (AMD EPYC).", "a search of the pair's configurations, in all-electron Hartree–Fock in PySCF (2 atoms): 4,129 s on 16 vCPUs (AMD EPYC).", "all-electron runs of a free atom in PySCF, from each high-spin filling of its s and d orbitals: r²SCAN, LDA, PBE0, ωB97M-V, Hartree–Fock, MP2 and CCSD(T) (1 atoms): 756 s on 16 vCPUs (AMD EPYC).", "all-electron r²SCAN single points without spin in PySCF, of the pair and its atoms (2 atoms): 106 s on 16 vCPUs (AMD EPYC)."]}